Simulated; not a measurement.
{"formula": "RbErMgCl6", "space_group": "P-31c", "property": "refractive index and optical absorption", "method": {"name": "r²SCAN+rVV10 by independent particles, moved to HSE06's gap, without excitons, local fields, phonons or spin–orbit coupling", "program": "our DFT code", "known_error": "We have no test with 4f electrons held in the core, and in our tests on 54 other crystals with direct gaps over 1.2 eV, it missed the refractive index measured below the gap by 3% on average."}, "notes": ["The 4f electrons of Er are held in the core, so every transition from or to them is missing, and the real crystal can absorb light below these onsets.", "The onsets rest on HSE06's gap, which is too narrow in such halides, and leave out excitons, which lower a real edge and so take back part of that error. In our tests on five, that gap lay from 1.5 eV under the measured edge of absorption to 0.3 above it.", "The remaining notes are on the crystal's structure and ground state.", "Er is calculated as trivalent, with its 4f electrons held in the core, so their moment and levels are left out. Its PAW file is pslibrary's, regenerated with an added f projector that was set by agreement with VASP.", "The gap in r²SCAN+rVV10 is usually too narrow, but the 4f levels that are left out, above all Pr's and Tb's, can really lie inside a wide gap, and make the real one narrower still."], "structure": {"cell": {"a": 6.65, "c": 14.163}, "sites": [["Rb", "2b", 0, 0, 0], ["Er", "2c", "1/3", "2/3", 0.25], ["Mg", "2d", "2/3", "1/3", 0.25], ["Cl", "12i", 0.0114, 0.3785, 0.6467]], "relaxed_in": "r²SCAN+rVV10", "starting_structure": "a calculated one from the Alexandria database"}, "values": {"refractive_index_at_long_wavelengths": 1.63, "electronic_permittivity": 2.66, "refractive_index_at_589_nm": 1.65, "refractive_index_at_589_nm_by_polarisation": {"across c": 1.65, "along c": 1.64}, "birefringence_at_long_wavelengths": 0.011, "birefringence_at_589_nm": 0.012, "abbe_number": 46, "onset_of_direct_absorption_at_1_per_μm_eV": 6.98, "onset_above_band_gap_eV": 0.04, "onset_of_direct_absorption_at_10_per_μm_eV": 7.07, "direct_absorption_at_589_nm_per_μm": 0, "efficiency_of_an_ideal_solar_cell_0.5_μm_thick_by_direct_absorption_percent": 0.0}, "ground_state": {"method": "r²SCAN+rVV10", "program": "our DFT code", "energy_above_hull_meV_per_atom": 21, "magnetic_order_without_4f_moments": "none"}, "notes_on_the_results": {"notes": ["Every transition is moved up by 0.87 eV, which makes the least direct gap 6.95 eV, as in HSE06. That is also its band gap, to within 0.02 eV.", "The transition across r²SCAN+rVV10's least direct gap, at Γ, is forbidden or nearly so: its Kane energy 2|p|²/m is under 0.01 eV. The first transition at that point whose mean Kane energy is 1 eV or more lies 0.05 eV higher.", "The polarisations' onsets lie close together: their spread, from where one reaches 1 per μm to where all do, is 0.04 eV.", "Up to 14 eV, the mean ε₂, smoothed by 0.1 eV, has peaks of 3.7 at 7.5 eV and 3.9 at 10.5 eV."]}, "run_times": {"this_property": ["Our DFT code, HSE06 single point with band energies (18 atoms, 12 k-points, bands at 4 k-points): 2.2 min on 16 vCPUs (Intel Xeon).", "Our DFT code, r²SCAN+rVV10 single point with independent-particle optics (18 atoms, 48 k-points, 185 bands, k·p interpolation between the k-points): 2.6 min on 4 vCPUs (Intel Xeon).", "Our DFT code, r²SCAN+rVV10 single point with independent-particle optics (18 atoms, 48 k-points, 1 k-point for the optics, 69 empty bands): 77 s on 4 vCPUs (Intel Xeon).", "Together these used 50 vCPU-minutes."]}}